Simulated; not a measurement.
{"formula": "Y2SiO5", "space_group": "C2/c", "property": "point defect", "of": {"defect": "Pm on Y's site", "site": ["Y", "8f", 0.0367, 0.2446, 0.4653]}, "method": {"name": "r²SCAN supercell at one k-point, searched from several starting structures in PBEsol, corrected for its size, and set against HSE06's band edges, with the energies of the states that are stable or nearly so from a larger supercell of 192 atoms, with the 4f electrons of Pm held in the core, as many as Pm³⁺ has", "program": "VASP 6.6.1, with our DFT code for the band edges and the permittivity, and pydefect 0.10.1 for the correction", "known_error": "This sort of defect wasn't checked systematically, but donors' levels deeper than 0.1 eV were 0.4 eV from measured ones on average, and anion vacancies' 0.6 eV; any level at which the 4f shell of Pm gains or loses an electron is missing, and so is any charge that needs one; formation energies were 0.5 eV off for Schottky and Frenkel pairs, nearly all in halides, and a like calculation of neutral oxygen vacancies was 0.8 eV off; those tests had no larger supercell."}, "notes": ["The 4f electrons of Pm are held in the core, so any band edge, level or trapping that they would bring is left out.", "The remaining notes are on the crystal's structure and ground state.", "The gap in r²SCAN is typically 20 to 30% too narrow, by our tests."], "caution": "Some of these results are doubtful; see the notes after them.", "values": {"host_band_gap_eV": 6.51, "stable_charges": [0], "further_charges_may_be_stable": true, "transition_levels": [], "formation_energy_with_fermi_level_at_valence_band_top_eV": {"0": -0.04}, "formation_energy_with_fermi_level_in_mid_gap_eV": -0.04, "growth_for_these_energies": {"favours_the_defect": "most", "chemical_potentials_from_elements_at_0_K_eV": {"Pm": -1.97, "Y": -2.27}, "in_equilibrium_with": ["solid Pm₂SiO₅ (structure by analogy)"]}}, "structure": {"cell": {"a": 14.431, "b": 6.739, "c": 10.426, "beta": 122.2}, "sites": [["Y", "8f", 0.0367, 0.2446, 0.4653], ["Y", "8f", 0.1416, 0.1234, 0.8352], ["Si", "8f", 0.1814, 0.4094, 0.3075], ["O", "8f", 0.0178, 0.0954, 0.8974], ["O", "8f", 0.0898, 0.4978, 0.1415], ["O", "8f", 0.1191, 0.2133, 0.3206], ["O", "8f", 0.2036, 0.1466, 0.6751], ["O", "8f", 0.2005, 0.4319, 0.9371]], "relaxed_in": "r²SCAN", "starting_structure": "a measured one from the Crystallography Open Database"}, "ground_state": {"method": "r²SCAN", "program": "our DFT code", "energy_above_hull_meV_per_atom": 0, "magnetic_order": "none"}, "notes_on_the_results": {"notes": ["Charges from +2 to −2 were calculated, in a supercell of 96 atoms whose images lie 10.4 Å apart. There, at one mean-value k-point, away from Γ, VASP relaxed 97 defect structures with PBEsol, and then, with r²SCAN, the best at each charge that the defect held. A relaxation stops, often at its first step in the second functional, once it is predicted to gain under 4 meV more in the first or 8 meV in the second, and that gain is counted. One that runs out of steps may have up to 50 meV left. The size correction (after Kumagai and Oba) uses a static permittivity of 10.0 to 12.0 by axis. Each of two sites of Y had its own search through the charges. The numbers here are for the site Y1, on which the defect costs least in r²SCAN, to within 0.1 eV, in mid-gap.", "Aligned by the mean electrostatic potential, HSE06's valence-band top lies 0.76 eV below r²SCAN's, and its conduction-band bottom 0.29 eV above r²SCAN's, whose gap is 5.45 eV with the supercell's settings. Unless it is said below, a deep level stays put while those edges move, so its depth changes by that edge's shift.", "With r²SCAN, VASP also relaxed the states that are stable or nearly so in a larger supercell, of 192 atoms whose images lie 13.5 Å apart, and corrected them likewise. That changed their energies by −0.14 eV at +2, −0.02 eV at +1 with the hole trapped and 0.00 eV at 0. The results include those changes, while the structures, the relaxation that follows a capture and any other state's energy are the first cell's. Counting from the valence-band top, the first cell alone gave (+2/+1) unsettled at 0.48 eV; (+1/0) at 0.98 eV. Not all of that is settled.", "The charges' crossing (+2/0) lies 0.79 eV above the valence-band top.", "At a charge of 0, it has 7 O at 2.29 to 2.59 Å, where Y had 7 O at 2.21 to 2.62 Å. At a charge of +2, it has 8 O at 2.27 to 2.70 Å, where Y had 7 O at 2.21 to 2.62 Å, and lies 0.5 Å off the site. At a charge of +1 the defect has the localised hole. It is shared by two O, which close from 2.80 to 2.42 Å and hold 39% and 37% of its orbital.", "The following capture's numbers are only for information, and aren't settled, since the energy of one of its two charges isn't. At a charge of +1 the defect can capture an electron from the conduction-band bottom, which frees 5.52 eV. The atoms then move, by 3.9 amu^½ Å in mass-weighted distance, and give 1.46 eV to phonons, so the emission peaks at 4.06 eV. Of that relaxation, 0.37 eV is the correction for the cell's size, mostly for the ions' polarisation beyond it. The motion and its forces are only those within the cell. By the forces that set off that motion, the phonons' mean energy is 53 meV, and so the Huang–Rhys factor is 28. That makes the band 0.65 eV wide at half its height in the cold, and 0.75 eV at 300 K. The two states' parabolas cross 2.8 eV up, which is the classical barrier to capture without light. Any error in HSE06's gap passes into these energies.", "The levels on the other site are only for information, and are from r²SCAN's energies in the first supercell, counted from HSE06's valence-band top. On Y2 it costs 0.24 eV more in mid-gap, and has (+3/+1) unsettled at 0.29 eV; (+1/0) at 1.04 eV.", "A hole traps itself beside it by 0.99 eV, and in the perfect crystal by 0.97 eV, so the defect hardly binds it, and the energy and levels at a charge of +1 aren't counted. Whether a charge more positive than 0 is stable isn't known, since that turns on an energy that this method can't give.", "These numbers aren't settled, and are only for information. With the Fermi level at the valence-band top, the formation energy came out at −1.63 eV at a charge of +2 and −1.03 eV at +1. A localised carrier's energy is from an orbital of the distorted cell without it, and moves with its band edge from r²SCAN to HSE06. Counted from the valence-band top, the runs put the level (+2/+1) at 0.60 eV and the level (+1/0) at 0.99 eV.", "O₂ is taken as no richer than at 1000 K and 1 bar, and all else is at 0 K. When neutral it costs about nothing, so it mixes freely with the host.", "An electron that might trap itself beside it wasn't sought. This Pm has no valence electron left to give once the defect's charge is 0, so at +2 the further holes are on the host's atoms, some of which may have formed a new bond. Only the nearest neighbours are listed, so longer bonds may be left out. An element's sites are numbered in the order in which the structure lists them. HSE06 often makes so wide a gap too narrow, by a few tenths of an eV or, in the widest, by over 2 eV, so levels may lie further from one edge or both than is given, and one just inside the true gap may be missed. The edges' error also passes into the formation energies of charged states, and of those with a shallow or localised carrier."]}, "run_times": {"this_property": ["Our DFT code, r²SCAN single point (32 atoms, 30 k-points): 17 s on 4 vCPUs (Intel Xeon 6975P-C).", "Our DFT code, HSE06 single point with band energies (32 atoms, 16 k-points, bands at 4 k-points): 2.1 min on 16 vCPUs (AMD EPYC).", "Our DFT code, r²SCAN single point with band energies (32 atoms, 60 k-points, bands at 4 k-points): 10 s on 16 vCPUs (AMD EPYC).", "Our DFT code, r²SCAN DFPT Γ-point phonons, permittivity and Born charges with their ground state (32 atoms, 30 k-points, further k-points of its own for the field's response): 86 s on 16 vCPUs (AMD EPYC).", "pydefect, finite-size charge corrections, 114 runs: 1 to 8 s each on 4 vCPUs, summing to 4.8 min.", "Its runs, timed or not, include those on the perfect crystal, and any on an element, but not those behind its hull of competing phases."]}}